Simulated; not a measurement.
{"formula": "Ca3Ga3Ge3O14", "space_group": "P321", "property": "electric field gradients and quadrupole couplings", "method": {"name": "r²SCAN", "program": "dft", "known_error": "In our tests on 74 crystals, none a known magnet or with a U, 83 quadrupole couplings lay typically 10% from the measured ones, but small ones can be far off, and in four salts with nearly degenerate d orbitals Fe's Mössbauer splittings were mostly 1.6 to 3 times too large."}, "notes": ["The gradients are for atoms at rest. Vzz is the tensor's principal value of largest size. A coupling is the size of eQVzz/h, for the isotope's tabulated quadrupole moment Q (Stone, IAEA, INDC(NDS)-0833, 2021). A site's number counts its element's sites in the structure's order.", "The gradients are those of the magnetic state, whose order, uneven filling of the orbitals or slight distortion can give a site a gradient or an asymmetry that the structure's symmetry forbids. Where it makes a site's atoms differ, the largest is given. An NQR line leaves out the hyperfine field of that order, which would split it.", "The remaining notes are on the crystal's structure and ground state.", "Without a U, r²SCAN can turn an insulating oxide or halide with moments into a metal.", "r²SCAN can give a metal moments that are too large, or that the real one lacks, and can choose the wrong order."], "caution": "The crystal's structure or ground state is in some doubt; see the notes after the results.", "values": {"sites": {"Ca": {"Vzz_1e21_V_per_m2": -2.74, "asymmetry": 0.1, "isotope": "43Ca", "quadrupole_coupling_size_MHz": 2.7, "highest_NQR_line_MHz": 0.578}, "Ga": {"Vzz_1e21_V_per_m2": -6.76, "asymmetry": 0.48, "Vzz_axis": "at 27° to its shortest bond (to O)", "isotope": "69Ga", "quadrupole_coupling_size_MHz": 28.0, "highest_NQR_line_MHz": 14.5}, "Ge1": {"Vzz_1e21_V_per_m2": -2.17, "asymmetry": 0.0, "isotope": "73Ge", "quadrupole_coupling_size_MHz": 10.3, "highest_NQR_line_MHz": 1.72}, "Ge2": {"Vzz_1e21_V_per_m2": -6.74, "asymmetry": 0.0, "isotope": "73Ge", "quadrupole_coupling_size_MHz": 31.9, "highest_NQR_line_MHz": 5.32}, "O1": {"Vzz_1e21_V_per_m2": 8.76, "asymmetry": 0.0, "isotope": "17O", "quadrupole_coupling_size_MHz": 5.42, "highest_NQR_line_MHz": 1.63}, "O2": {"Vzz_1e21_V_per_m2": 5.58, "asymmetry": 0.04, "isotope": "17O", "quadrupole_coupling_size_MHz": 3.46, "highest_NQR_line_MHz": 1.04}, "O3": {"Vzz_1e21_V_per_m2": 7.56, "asymmetry": 0.64, "isotope": "17O", "quadrupole_coupling_size_MHz": 4.68, "highest_NQR_line_MHz": 1.31}}}, "structure": {"cell": {"a": 8.138, "c": 4.973}, "sites": [["Ca", "3e", 0.4197, 0, 0], ["Ga", "3f", 0.7572, 0, 0.5], ["Ge", "1a", 0, 0, 0], ["Ge", "2d", "1/3", "2/3", 0.4568], ["O", "2d", "1/3", "2/3", 0.802], ["O", "6g", 0.0782, 0.2138, 0.7708], ["O", "6g", 0.1476, 0.6839, 0.3026]], "relaxed_in": "r²SCAN", "starting_structure": "a calculated one from the Materials Project"}, "ground_state": {"method": "r²SCAN", "program": "dft", "energy_above_hull_meV_per_atom": 97, "magnetic_order": "ferromagnetic"}, "notes_on_the_results": {"notes": ["By Löwdin's projections, Ga's p orbital along the axis of Vzz holds 0.44 electrons, and the two across it 0.42 each on average. These counts move charge from anions to cations, so they compare only between sites with like neighbours, and to about 0.03 electron. In our tests an imbalance of under 0.2 electron followed the gradient poorly.", "At Ca, Ge1, Ge2, O1, O2 and O3, a coarser mesh of k-points may change the gradient by up to a quarter, or by 0.04 × 10²¹ V/m² where it is small.", "The remaining notes are on the crystal's structure and ground state.", "The ground state's Fermi level lies about 0.2 eV below a gap of about 3.9 eV, with 1 hole between them for every 23 atoms. A functional without exact exchange, or a high symmetry, can spread out a carrier that the real crystal traps."]}, "run_times": {"this_property": ["r²SCAN single point with electric field gradients, 2 runs (23 atoms, spin-polarised): 56 s (288 k-points) and 1.9 min (832 k-points) on 16 vCPUs (AMD EPYC).", "r²SCAN single point (23 atoms, 288 k-points, spin-polarised): 79 s on 16 vCPUs (AMD EPYC).", "Together these used 67 vCPU-minutes."]}}